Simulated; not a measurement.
{"formula": "Mg3WO6", "space_group": "R-3", "property": "point defect", "of": {"defect": "Li on Mg's site"}, "method": {"name": "HSE06 supercell at one k-point, with the atoms held where r²SCAN left them after a search in PBEsol, and corrected for its size", "program": "VASP 6.6.1, with our DFT code for the band gap and the permittivities, and pydefect 0.10.1 for the correction", "known_error": "Only two deep acceptors' levels were checked, which were 0.06 and 0.13 eV deeper than measured; it binds localised holes less deeply than our study in r²SCAN, by up to 2 eV in the widest gaps."}, "notes": ["Charges from +3 to −1 were calculated, in a supercell of 80 atoms whose images lie 10.2 Å apart. There, at one mean-value k-point, away from Γ, VASP relaxed 16 defect structures with PBEsol, and then, with r²SCAN, the best at each charge that the defect held. A relaxation stops, often at its first step in the second functional, once it is predicted to gain under 4 meV more in the first or 8 meV in the second, and that gain is counted. One that runs out of steps may have up to 50 meV left. The size correction (after Kumagai and Oba) uses a static permittivity of 15 to 22 by axis.", "Only the nearest neighbours are listed, so longer bonds may be left out.", "In such a compound of W, HSE06's gap may be too wide as well as too narrow, and the levels' depths err with it.", "The remaining notes are on the crystal's structure and ground state.", "In a wide-gap oxide of Ti, V, Nb, Ta, Mo or W, the gap in r²SCAN is typically 0 to 15% below the measured edge of absorption, by our tests.", "With spin–orbit coupling a gap in r²SCAN is usually too narrow, so it needn't be nearer the real one than the gap without."], "caution": "Some of these results are doubtful; see the notes after them.", "values": {"host_band_gap_eV": 4.81, "stable_charges": null, "transition_levels": [{"charges": "+2/-1", "above_valence_band_eV": null, "below_conduction_band_eV": null}]}, "structure": {"cell": {"a": 8.619, "c": 10.155}, "sites": [["Mg", "18f", 0.0423, 0.2698, 0.2075], ["W", "3a", 0, 0, 0], ["W", "3b", 0, 0, 0.5], ["O", "18f", 0.0211, 0.1862, 0.8859], ["O", "18f", 0.0248, 0.1979, 0.3974]], "relaxed_in": "r²SCAN", "starting_structure": "a calculated one from the Alexandria database"}, "ground_state": {"method": "r²SCAN", "program": "our DFT code", "energy_above_hull_meV_per_atom": 33, "magnetic_order": "none"}, "notes_on_the_results": {"notes": ["VASP then ran HSE06 on four of the defect's structures and on the perfect cell, with the atoms held. Those are the states that were stable in r²SCAN or might become so, and the hybrid hasn't tested any other charge. The valence-band top is the perfect cell's highest level, moved by r²SCAN's step from its k-point to the true top, and the gap of 4.8 eV is HSE06's by our DFT code. These values leave out spin–orbit coupling, which narrows the ground state's gap by 0.10 eV.", "The study in r²SCAN has these doubts. The closed shell at a charge of +1 came out unstable beside a stable open one, from whose structure it wasn't started. So a lower form or spin of it may have been missed, and its energy and levels aren't settled. By this method a hole also traps itself in the perfect crystal, by 1.02 eV, so no more than the rest of its depth binds it to the defect. The hybrid ran only on its structures, so a level beside a charge of +1 isn't settled here either.", "As the Fermi level rises through the gap, the defect's charge seems to go from +2 to −1. (+2/−1) isn't settled, and came out 1.33 eV above the valence-band top and 3.48 eV below the conduction-band bottom. It takes more than one electron at once (negative U), and there the charge +1 lies 0.33 eV higher and 0 lies 0.27 eV higher.", "Counting from the valence-band top, the study from r²SCAN's energies, in the same gap, has (+2/0) unsettled at 1.11 eV; (0/−1) at 1.44 eV. That study's energy at a charge of 0 isn't plain r²SCAN's, whose self-interaction tends to spread a carrier. The trapped hole's energy is taken from its orbital, as calculated in the same structure without that carrier. Not all of that study's levels are settled.", "At a charge of −1, it has 6 O at 1.99 to 2.36 Å, where Mg had 6 O at 2.01 to 2.22 Å. At a charge of +2, with one unpaired electron and 91% of the atoms' spin on two O, it has 6 O at 1.93 to 2.26 Å, where Mg had 6 O at 2.01 to 2.22 Å, and lies 0.4 Å off the site, and one O atom has moved 1.2 Å off its site, and two O have formed a bond of 1.33 Å.", "At a charge of +1, HSE06 leaves a force of 1.3 eV/Å, net of any in the perfect cell, on an atom of a localised state that misses being stable by 0.33 eV, so that state might gain up to some tenths of an eV by relaxing. With self-interaction taken out, the study in r²SCAN traps a hole 1.44 eV from the valence-band top, at a charge of 0. Methods can differ by half an eV or more on such a carrier, even on one structure."]}, "run_times": {"this_property": ["Our DFT code, r²SCAN single point (20 atoms, 54 k-points): 12 s on 4 vCPUs (AMD EPYC).", "Our DFT code, HSE06 single point with band energies (20 atoms, 3×3×3 k-mesh, bands at 5 k-points): 60 s on 16 vCPUs (AMD EPYC).", "Our DFT code, r²SCAN single point with band energies (20 atoms, 108 k-points, bands at 4 k-points): 12 s on 4 vCPUs (AMD EPYC).", "Our DFT code, r²SCAN DFPT Γ-point phonons, permittivity and Born charges with their ground state (20 atoms, 54 k-points, further k-points of its own for the field's response): 34 s on 16 vCPUs (AMD EPYC).", "pydefect, finite-size charge corrections, 29 runs: 2 to 4 s each on 4 vCPUs (Intel Xeon), summing to 64 s.", "Its runs, timed or not, include those on the perfect crystal, and the semilocal search for the defect's structures."]}}